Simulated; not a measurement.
{"formula": "LiNpS2", "space_group": "I4_1/amd", "property": "magnetic ground state among collinear orders", "method": {"name": "r²SCAN", "program": "dft", "known_error": "On compounds of Ce, Yb and the actinides in our tests, it told rightly whether a magnet has a net moment or is an antiferromagnet in 29 of 41, and gave moments to 30 of 43 that have no magnetic order."}, "notes": ["The moments are spins alone, and a site's is that within a sphere whose radius is about 0.4 of its atom's shortest bond.", "The values with spin–orbit coupling rest on a further run, with no atom moved and the spins started along c. All the others leave it out. A small change in an actinide's spin doesn't show that the coupling matters little.", "A partly filled 5f shell has several states in r²SCAN, and a calculation can end in one that is up to 0.1 eV per atom above the lowest, with another gap and another ranking of the magnetic orders.", "The moments on neptunium are the spins alone, without the orbital moment, which opposes the spin and is usually as large or larger. The real moments on neptunium, and their order, may be quite different, or they may vanish.", "The fillings of the 5f orbitals in these states weren't compared, so some of the difference between them may not be a coupling of the spins.", "r²SCAN puts the filled 5f levels of neptunium too high and the empty ones too low, so the real gap may be much wider than r²SCAN's.", "With spin–orbit coupling a gap in r²SCAN is usually too narrow, so it needn't be nearer the real one than the gap without."], "caution": "Some of these results are doubtful; see the notes after them.", "structure": {"origin_choice": 2, "cell": {"a": 5.575, "c": 11.41}, "sites": [["Li", "4a", 0, 0.75, 0.125], ["Np", "4b", 0, 0.25, 0.375], ["S", "8e", 0, 0.25, 0.1292]], "relaxed_in": "r²SCAN", "starting_structure": "a calculated one from the Alexandria database"}, "values": {"magnetic_order": "ferromagnetic", "kind_of_order_is_decided_in_this_method": false, "net_moment_μB_per_formula_unit": 4.0, "magnetisation_T": 0.53, "site_moments_μB": {"Np": 3.63, "S": -0.03}, "with_spin_orbit": {"sizes_of_spin_moments_μB": {"Np": 3.48}, "net_spin_moment_μB_per_formula_unit": 3.87}, "without_it_on_the_same_k_points": {"sizes_of_spin_moments_μB": {"Np": 3.63}, "net_spin_moment_μB_per_formula_unit": 4.0}, "list_of_orders_from_another_structure_or_filling": [{"order": "spins opposed in half of the Np–Np pairs at 3.97 Å and all at 5.55 Å", "energy_meV_per_magnetic_atom": -133}, {"order": "spins opposed in 3/4 of the Np–Np pairs at 3.97 Å and half at 5.55 Å", "energy_meV_per_magnetic_atom": -127}, {"order": "spins opposed in half of the Np–Np pairs at 3.97 Å and none at 5.55 Å", "energy_meV_per_magnetic_atom": -86}, {"order": "parallel spins", "energy_meV_per_magnetic_atom": 0}]}, "ground_state": {"method": "r²SCAN", "program": "dft", "energy_above_hull_meV_per_atom": 36}, "notes_on_the_results": {"notes": ["Opposed spins lay about as low or lower in the rougher runs, and that order may not have been relaxed in the structure by which parallel spins then gained, so the kind of order isn't decided.", "By their coarse meshes of k-points, the list's energies can be several meV off.", "The pairs that S bridges at over 140° are Np–S–Np at 5.58 Å (178°).", "This is the lowest state found from six collinear starts. The list's distances and energies, per Np, are from rougher runs with fewer k-points, on the structure to which parallel spins first relaxed. With the two compared states relaxed and with the full k-points, the best other state lies 23 meV per Np higher. The list leaves out further states, from +28 up.", "Parallel spins gain 165 meV per Np by a distortion that changes the crystal's symmetry, to which an opposed order led, and the comparison allows for that. Much of that gain may come from another filling of the f orbitals, and not from the atoms' moves.", "A distortion to a lower symmetry strains the crystal by up to 0.4%, which is averaged out in the structure that is given.", "The list is from before parallel spins gained 165 meV per Np, so its differences hold much of that gain, and aren't couplings of the spins."]}}